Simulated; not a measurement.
{"formula": "Co4Ni4Rh", "space_group": "I4/mmm", "property": "electric field gradients and quadrupole couplings", "method": {"name": "r²SCAN", "program": "our DFT code", "known_error": "In our tests on 74 crystals, none a known magnet or with a U, 83 quadrupole couplings lay typically 10% from the measured ones, but small ones can be far off, and in four salts with nearly degenerate d orbitals Fe's Mössbauer splittings were mostly 1.6 to 3 times too large."}, "notes": ["The gradients are for atoms at rest. Vzz is the tensor's principal value of largest size. A coupling is the size of eQVzz/h, for the isotope's tabulated quadrupole moment Q (Stone, IAEA, INDC(NDS)-0833, 2021).", "The gradient at Ni is less sure than the known error says. In our repeats of gradients over 0.3 × 10²¹ V/m² that passed our other checks, our DFT code's and VASP's sizes differed by over a quarter at 17 of 48 sites of Ni and 12 of 44 of Ir, against 4% of all others.", "The gradients are those of the magnetic state, whose order, uneven filling of the orbitals or slight distortion can give a site a gradient or an asymmetry that the structure's symmetry forbids. Where it makes a site's atoms differ, the largest is given. An NQR line leaves out the hyperfine field of that order, which would split it.", "The remaining notes are on the crystal's structure and ground state.", "r²SCAN puts the magnetic metals Cr, Fe and Co too low in energy beside many of their compounds, so one that has been made can seem unstable, most of all where that element is among its competing phases.", "r²SCAN can give a metal moments that are too large, or that the real one lacks, and can choose the wrong order."], "caution": "Some of these results are doubtful; see the notes after them.", "structure": {"cell": {"a": 7.465, "c": 3.572}, "sites": [["Co", "8h", 0.3288, 0.3288, 0], ["Ni", "8i", 0.3378, 0, 0], ["Rh", "2a", 0, 0, 0]], "relaxed_in": "r²SCAN", "starting_structure": "a calculated one from the Alexandria database"}, "values": {"sites": {"Co": {"Vzz_1e21_V_per_m2": -2.27, "asymmetry": 0.09, "Vzz_axis": "along c", "isotope": "59Co", "quadrupole_coupling_size_MHz": 23.1, "highest_NQR_line_MHz": 4.94}, "Ni": {"Vzz_1e21_V_per_m2": 1.03, "asymmetry": 0.41, "isotope": "61Ni", "quadrupole_coupling_size_MHz": 4.04, "highest_NQR_line_MHz": 2.08}, "Rh": {"Vzz_1e21_V_per_m2": 1.38, "asymmetry": 0.0}}}, "ground_state": {"method": "r²SCAN", "program": "our DFT code", "energy_above_hull_meV_per_atom": 28, "magnetic_order": "ferromagnetic"}, "notes_on_the_results": {"notes": ["By Löwdin's projections, Co's d orbitals hold 7.71 electrons, and dxy + dx²−y² − (dxz + dyz)/2 − dz² is −0.05, with z along the axis of Vzz. These counts move charge from anions to cations, so they compare only between sites with like neighbours, and to about 0.03 electron. A positive imbalance makes Vzz more positive, but uneven p orbitals, which aren't counted, often outweigh it.", "At Ni and Rh, a coarser mesh of k-points may change the gradient by up to a quarter, or by 0.04 × 10²¹ V/m² where it is small.", "The remaining notes are on the crystal's structure and ground state.", "The ground state leaves out spin–orbit coupling, which is strong on Rh, and can change or remove the moments, and with them the order and any gap."]}, "run_times": {"this_property": ["Our DFT code, r²SCAN single point with electric field gradients, 2 runs (9 atoms, spin-polarised): 64 s (2,187 k-points) and 99 s (3,993 k-points) on 16 vCPUs (AMD EPYC).", "Our DFT code, r²SCAN single point (9 atoms, 1,029 k-points, spin-polarised): 1.9 min on 4 vCPUs (AMD EPYC).", "Together these used 51 vCPU-minutes."]}}